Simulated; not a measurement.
{"formula": "TlV2SbO8", "space_group": "Pnma", "property": "electric field gradients and quadrupole couplings", "method": {"name": "r²SCAN", "program": "dft", "known_error": "In our tests on 74 crystals, 83 quadrupole couplings of various elements lay typically 10% from the measured ones, and within 25% four times in five, though small ones can be far off."}, "notes": ["The gradients are for atoms at rest. Vzz is the tensor's principal value of largest size. A coupling is the size of eQVzz/h, for the isotope's tabulated quadrupole moment Q (Stone, IAEA, INDC(NDS)-0833, 2021). A site's number counts its element's sites in the structure's order.", "Spin–orbit coupling is left out, which can move the gradients at and beside Tl and Sb. In our tests it moved some heavy elements' by next to nothing, and Bi's in Bi₂Se₃ by over half.", "We haven't compared a gradient at Tl with measurement, so the known error doesn't cover it.", "The remaining notes are on the crystal's structure and ground state.", "A measured crystal that otherwise matches it is reported with a distortion to a lower symmetry, which the calculated one lacks.", "In our tests on thirteen oxides of pentavalent V, the gap in r²SCAN was from 13% narrower than the measured one to 30% wider, and more often wider."], "values": {"sites": {"Tl": {"Vzz_1e21_V_per_m2": -4.59, "asymmetry": 0.46}, "V1": {"Vzz_1e21_V_per_m2": 1.07, "asymmetry": 0.7, "isotope": "51V", "quadrupole_coupling_size_MHz": 1.34, "highest_NQR_line_MHz": 0.272}, "V2": {"Vzz_1e21_V_per_m2": 2.49, "asymmetry": 0.7, "isotope": "51V", "quadrupole_coupling_size_MHz": 3.13, "highest_NQR_line_MHz": 0.637}, "Sb": {"Vzz_1e21_V_per_m2": 1.24, "asymmetry": 0.25, "Vzz_axis": "towards a neighbouring O", "isotope": "121Sb", "quadrupole_coupling_size_MHz": 16.2, "highest_NQR_line_MHz": 4.81}, "O1": {"Vzz_1e21_V_per_m2": -1.11, "asymmetry": 0.48, "isotope": "17O", "quadrupole_coupling_size_MHz": 0.69, "highest_NQR_line_MHz": 0.199}, "O2": {"Vzz_1e21_V_per_m2": 8.42, "asymmetry": 0.19, "isotope": "17O", "quadrupole_coupling_size_MHz": 5.21, "highest_NQR_line_MHz": 1.55}, "O3": {"Vzz_1e21_V_per_m2": -1.05, "asymmetry": 0.46, "isotope": "17O", "quadrupole_coupling_size_MHz": 0.647, "highest_NQR_line_MHz": 0.187}, "O4": {"Vzz_1e21_V_per_m2": 8.35, "asymmetry": 0.4, "isotope": "17O", "quadrupole_coupling_size_MHz": 5.17, "highest_NQR_line_MHz": 1.51}, "O5": {"Vzz_1e21_V_per_m2": 8.9, "asymmetry": 0.14, "isotope": "17O", "quadrupole_coupling_size_MHz": 5.51, "highest_NQR_line_MHz": 1.65}, "O6": {"Vzz_1e21_V_per_m2": 8.22, "asymmetry": 0.29, "isotope": "17O", "quadrupole_coupling_size_MHz": 5.09, "highest_NQR_line_MHz": 1.5}}}, "structure": {"cell": {"a": 14.81, "b": 5.572, "c": 8.777}, "sites": [["Tl", "4c", 0.1116, 0.25, 0.0685], ["V", "4c", 0.2179, 0.25, 0.483], ["V", "4c", 0.4776, 0.25, 0.7947], ["Sb", "4c", 0.3752, 0.25, 0.1726], ["O", "4c", 0.1323, 0.25, 0.3714], ["O", "4c", 0.3163, 0.25, 0.374], ["O", "4c", 0.3922, 0.25, 0.6807], ["O", "4c", 0.4441, 0.25, 0.9817], ["O", "8d", 0.0426, 0.5035, 0.7533], ["O", "8d", 0.2117, 0.5084, 0.5979]], "relaxed_in": "r²SCAN", "starting_structure": "a measured one from the Crystallography Open Database"}, "ground_state": {"method": "r²SCAN", "program": "dft", "energy_above_hull_meV_per_atom": 0, "magnetic_order": "none"}, "notes_on_the_results": {"notes": ["By Löwdin's projections, Sb's p orbital along the axis of Vzz holds 0.56 electrons, and the two across it 0.57 each on average. These counts move charge from anions to cations, so they compare only between sites with like neighbours, and to about 0.03 electron. In our tests an imbalance of under 0.2 electron followed the gradient poorly.", "The remaining notes are on the crystal's structure and ground state.", "The crystal's relaxation began in space group P2_1/c with 48 atoms in the primitive cell, and ended within 0.03 Å of the higher symmetry of space group Pnma."]}, "run_times": {"this_property": ["r²SCAN single point with electric field gradients (48 atoms, 60 k-points): 46 s on 16 vCPUs (AMD EPYC).", "r²SCAN single point (48 atoms, 60 k-points): 48 s on 16 vCPUs (AMD EPYC).", "Together these used 25 vCPU-minutes."]}}